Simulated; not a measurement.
{"material": "Fm-3m CoSi₂(111) on P6₃/mmc Zr₂InN(0001)", "family": "joints between two conductors", "design": {"substrate": "Zr2InN", "film": "CoSi2", "fit": 1}, "method": "One abrupt interface between two stoichiometric slabs in vacuum, at 0 K, with the film strained to the substrate. Indices are on the axes of each space group's standard setting. Each crystal was relaxed beforehand in r²SCAN+rVV10 in VASP. The learned potential PET-MAD ranked its faces and endings, and with D3 chose the arrangement, and but for magnetic metals and some other magnets set the film's thinning and inner displacements and each slab's far face, which DFT holds as they are. r²SCAN+rVV10 in our DFT code (PAW, 480 eV, dipole correction) relaxed up to 6 Å on each side of the interface, and the same atoms of each slab alone, for up to three pairs of endings. The values are those of the pair with the highest work of separation less the cost of its two cuts, which is the potential's less what the bare slabs gain in DFT.", "check_against_measurements": {"summary": "The works were compared with published values for 30 pairs. The 6 pairs of solid elements, whose values rest on estimated surface energies, were 0.27 J/m² off (root mean square), but the 24 of a metal on a carbide, nitride or boride, mostly measured as liquid drops and then raised by 28% (the median by which the solid metals' calculated surface energies exceed their liquids' measured surface tensions), were 1.3 J/m² too high on average, and their differences hardly beat predicting none (1.15 against 1.26 J/m²). The work functions of 41 faces, nearly all of elements, were 0.31 eV off, and 0.11 eV too low on average. Works between other compounds, and the distance, are unchecked. About a fifth of the library was added after this comparison: most of its magnets, ordered alloys and semimetals, every crystal of over 24 atoms, and those with Pr, Nd or a noble gas.", "properties": {"work of separation": {"bar": "missed, with an error in a change of 1.18 J/m², against a bar of 0.45 and 1.44 for predicting no change", "least_change_taken_as_resolved": "1.45 J/m²"}, "contact potential": {"bar": "missed, with an error in a change of 0.41 eV, against a bar of 0.30 and 0.82 for predicting no change", "least_change_taken_as_resolved": "0.45 eV"}}}, "warnings": ["Nothing tests how far the two crystals would react in time, or whether this interface could be grown. Other faces, endings or oxygen contents can give very different values."], "substrate": {"formula": "Zr2InN", "space_group": "P6_3/mmc", "lattice_lengths_A": [3.285, 3.285, 14.876], "face": "(0001)", "cells_in_the_ending": 1, "outer_planes_before_relaxing": "Zr, N at 1.3 Å, Zr at 2.5 Å", "on_the_relaxed_bare_face": "each element's outermost atom lies at a depth of 0.0 Å for Zr, 1.2 Å for N and 4.9 Å for In", "bare_work_function_eV": 4.58}, "film": {"formula": "CoSi2", "space_group": "Fm-3m", "lattice_lengths_A": [5.308, 5.308, 5.308], "face": "(111)", "cells_in_the_ending": 1, "outer_planes_before_relaxing": "Si, Co at 0.8 Å, Si at 1.5 Å", "on_the_relaxed_bare_face": "each element's outermost atom lies at a depth of 0.0 Å for Si and 0.6 Å for Co", "note": "The lattice lengths are the unstrained crystal's, and the bare levels the strained film's.", "bare_work_function_eV": 5.2}, "fit": "3 cells of CoSi₂(111) on 4 of Zr₂InN(0001), with [11-2] along [11-20], in 37.4 Å² and 68 atoms; the film is strained by +1.1% and +1.1% in the plane and −0.6% along its normal", "values": {"work_of_separation_J_per_m2": 4.17, "shortest_distance_across_A": 2.56, "contact_potential_eV": 0.62}, "standard_errors": {}, "definitions": {"work_of_separation_J_per_m2": "The energy to part the interface into two relaxed slabs, with the film still strained.", "shortest_distance_across_A": "The shortest distance between an atom of the substrate and one of the film.", "contact_potential_eV": "The film's work function less the substrate's, on the bare faces that join."}, "search": ["the learned potential PET-MAD, with D3's dispersion, relaxed 32 placings of 2 pairs of endings, and has a work of separation of 4.16 J/m² for this one", "Zr₂InN ends, before relaxing and in one cell of its face, in Zr, N at 1.3 Å, Zr at 2.5 Å", "CoSi₂ ends, before relaxing and in one cell of its face, in Si, Co at 0.8 Å, Si at 1.5 Å"], "other_endings": [], "bonding": "shortest distance across 2.56 Å (Si–Zr, the film's atom first); contacts within 1.17 times their covalent radii and 0.7 Å of both atoms' shortest: Si–Zr 16.0 per nm² at 2.56–2.92 Å, Co–Zr 18.7 per nm² at 3.02–3.21 Å", "structure": {"cell_A": [[6.571, 0.0, 0.0], [-3.285, 5.69, 0.0], [0.0, 0.0, 38.4]], "symbols": "In Zr N Zr In Zr N Zr In Zr N Zr In Zr N Zr In Zr N Zr In Zr N Zr In Zr N Zr In Zr N Zr Si Co Si Si Co Si Si Co Si Si Co Si Si Co Si Si Co Si Si Co Si Si Co Si Si Co Si Si Co Si Si Co Si Si Co Si", "substrate_atoms": 32, "positions_from_the_learned_potential_A": [[-0.0, 1.89, 6.77], [1.64, 0.95, 9.26], [3.28, 5.69, 10.48], [-0.0, 1.9, 11.75], [1.64, 0.95, 14.22], [0.01, 1.89, 16.67], [-3.28, 5.68, 17.92], [1.69, 0.87, 19.16], [-1.65, 4.73, 6.77], [-0.0, 3.79, 9.26], [4.93, 2.84, 10.48], [-1.64, 4.74, 11.75], [-0.0, 3.79, 14.22], [-1.64, 4.74, 16.67], [-1.66, 2.87, 17.89], [0.01, 3.79, 19.19], [3.28, 1.89, 6.77], [4.93, 0.95, 9.26], [-0.0, 5.69, 10.48], [3.29, 1.9, 11.75], [4.93, 0.95, 14.22], [3.29, 1.89, 16.67], [0.05, 5.69, 17.89], [4.97, 1.01, 19.16], [1.64, 4.73, 6.77], [3.28, 3.79, 9.26], [1.64, 2.84, 10.48], [1.64, 4.74, 11.75], [3.29, 3.79, 14.22], [1.65, 4.74, 16.67], [1.63, 2.8, 17.89], [3.21, 3.78, 19.16], [2.2, 0.01, 31.63], [3.3, 1.9, 31.03], [1.11, 1.9, 30.28], [3.3, 1.9, 28.73], [1.11, 1.9, 27.98], [2.2, 0.01, 27.24], [1.11, 1.91, 25.7], [2.18, 0.05, 24.93], [3.3, 1.9, 24.13], [2.16, 0.09, 22.66], [3.3, 1.89, 21.68], [0.99, 2.07, 21.32], [-1.08, 1.91, 31.63], [0.01, 3.8, 31.03], [-2.18, 3.8, 30.28], [0.01, 3.8, 28.73], [-2.18, 3.8, 27.98], [-1.08, 1.9, 27.24], [-2.17, 3.8, 25.7], [5.47, 1.86, 24.93], [0.01, 3.8, 24.42], [5.43, 1.81, 22.66], [0.01, 3.79, 22.24], [-1.96, 3.81, 21.32], [2.2, 3.8, 31.63], [0.01, 0.01, 31.03], [4.39, 0.01, 30.28], [0.01, 0.01, 28.73], [4.39, 0.01, 27.98], [2.2, 3.8, 27.24], [4.39, 0.0, 25.7], [2.25, 3.8, 24.93], [0.01, 0.0, 24.13], [2.3, 3.79, 22.66], [-3.27, 5.69, 21.71], [1.01, 5.49, 21.32]], "relaxed_positions_A": [[-0.0, 1.89, 6.77], [1.64, 0.95, 9.26], [3.28, 5.69, 10.48], [0.0, 1.9, 11.75], [1.64, 0.95, 14.22], [-0.0, 1.89, 16.68], [-3.28, 5.69, 17.93], [1.66, 0.89, 19.19], [-1.65, 4.73, 6.77], [-0.0, 3.79, 9.26], [4.93, 2.84, 10.48], [-1.64, 4.74, 11.75], [0.0, 3.79, 14.22], [-1.64, 4.75, 16.68], [-1.65, 2.89, 17.91], [0.0, 3.79, 19.22], [3.28, 1.89, 6.77], [4.93, 0.95, 9.26], [-0.0, 5.69, 10.48], [3.29, 1.9, 11.75], [4.93, 0.95, 14.22], [3.29, 1.9, 16.71], [0.04, 5.68, 17.91], [4.97, 1.0, 19.19], [1.64, 4.73, 6.77], [3.28, 3.79, 9.26], [1.64, 2.84, 10.48], [1.64, 4.74, 11.75], [3.29, 3.79, 14.22], [1.65, 4.73, 16.68], [1.62, 2.82, 17.91], [3.22, 3.81, 19.2], [2.18, -0.02, 31.7], [3.28, 1.87, 31.09], [1.09, 1.87, 30.35], [3.28, 1.87, 28.8], [1.09, 1.87, 28.05], [2.18, -0.02, 27.31], [1.09, 1.9, 25.76], [2.18, 0.03, 25.0], [3.3, 1.9, 24.18], [2.17, 0.07, 22.73], [3.3, 1.9, 21.73], [0.99, 2.07, 21.36], [-1.1, 1.88, 31.7], [-0.01, 3.77, 31.09], [-2.2, 3.77, 30.35], [-0.01, 3.77, 28.8], [-2.2, 3.77, 28.05], [-1.1, 1.87, 27.31], [-2.17, 3.79, 25.75], [5.46, 1.87, 25.0], [0.01, 3.79, 24.42], [5.44, 1.84, 22.73], [0.01, 3.8, 22.24], [-1.98, 3.82, 21.36], [2.18, 3.77, 31.7], [-0.01, -0.02, 31.09], [4.37, -0.02, 30.35], [-0.01, -0.02, 28.8], [4.37, -0.02, 28.05], [2.18, 3.77, 27.31], [4.39, -0.01, 25.76], [2.24, 3.79, 25.0], [0.01, 0.0, 24.19], [2.27, 3.79, 22.73], [-3.28, 5.7, 21.78], [1.02, 5.5, 21.36]], "largest_force_eV_per_A": 0.012}, "run_times": ["structure search with the learned potential PET-MAD and D3 (68 atoms): 122 s on 16 vCPUs (AMD EPYC).", "r²SCAN+rVV10 relaxation of a slab in our DFT code, 3 runs (32 to 68 atoms): 30 to 356 s each on 16 vCPUs (AMD EPYC, Intel Xeon).", "r²SCAN+rVV10 single point of a slab in our DFT code, 3 runs (32 to 68 atoms): 30 to 141 s each on 16 vCPUs (Intel Xeon)."]}